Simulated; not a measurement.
{"formula": "C19H9F6O3P", "space_group": "R-3c", "property": "effective masses", "method": {"name": "r²SCAN+rVV10 without spin–orbit coupling or phonons, as the bare bands' conductivity masses, averaged over each edge's carriers at 300 K", "program": "The DFT code and BoltzTraP2 26.3.1"}, "notes": ["A carrier's mass is the harmonic mean over directions.", "The distance to the next band is the least at one k-point, among the states within 0.1 eV of the edge.", "The remaining notes are on the crystal's structure and ground state.", "In a crystal of molecules, the gap in r²SCAN+rVV10 was typically 35 to 45% narrower than by G₀W₀ in our tests."], "structure": {"cell": {"a": 12.756, "c": 16.429}, "sites": [["C", "6a", 0, 0, 0.25], ["C", "18e", 0.1088, 0, 0.25], ["C", "18e", 0.3227, 0, 0.25], ["C", "36f", 0.0067, 0.4513, 0.9122], ["C", "36f", 0.1075, 0.2181, 0.7481], ["H", "18e", 0.4077, 0, 0.25], ["H", "36f", 0.0783, 0.5289, 0.5914], ["P", "6b", 0, 0, 0], ["O", "18e", 0.7828, 0, 0.25], ["F", "36f", 0.0511, 0.1192, 0.057]], "relaxed_in": "r²SCAN+rVV10", "starting_structure": "a measured one from the Crystallography Open Database"}, "values": {"electron_mass_mₑ": 4.4, "electron_masses_by_direction_mₑ": {"in the ab plane": 3.3, "along c": 13}, "electron_density_of_states_mass_mₑ": 4.4, "effective_density_of_conduction_states_at_300_K_per_cm3": 2.3e+20, "conduction_bottom_at": "Γ", "distance_to_the_next_conduction_band_eV": 0.05, "hole_mass_mₑ": 3.1, "hole_masses_by_direction_mₑ": {"in the ab plane": 2.6, "along c": 5.0}, "hole_density_of_states_mass_mₑ": 6.0, "effective_density_of_valence_states_at_300_K_per_cm3": 3.6e+20, "valence_top_at": "Γ", "distance_to_the_next_valence_band_eV": 0.0}, "ground_state": {"method": "r²SCAN+rVV10", "program": "dft", "energy_above_hull_meV_per_atom": 194, "magnetic_order": "none"}, "notes_on_the_results": {"notes": ["Two bands meet at the valence top, to within 5 meV.", "The remaining notes are on the crystal's structure and ground state.", "Its volume ends 5% smaller than in the measured structure from which it began. The calculation leaves out thermal and zero-point expansion."], "on_the_method": {"known_error": "We have no test on crystals of molecules or on bands as narrow as its electrons' and holes', whose masses depend strongly on the functional, and whose real carriers often hop as small polarons."}}, "run_times": {"this_property": ["r²SCAN+rVV10 single point with band energies, 6 runs (76 atoms, 3×3×3 k-mesh): from 21 s (bands at 14 k-points) to 2.2 min (bands at 320 k-points) on 16 vCPUs (Intel Xeon), summing to 7.7 min.", "BoltzTraP2, band interpolation and Boltzmann transport (76 atoms, 6 bands, 259 irreducible k-points): 7 s on 4 vCPUs (AMD EPYC).", "Together these used 2.1 vCPU-hours."]}}